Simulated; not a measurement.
{"formula": "Ge2ON2", "space_group": "Cmc2_1", "property": "Bader charges", "method": {"name": "r²SCAN, with Bader's analysis of the density", "program": "our DFT code", "known_error": "In our tests on over 100 crystals, our DFT code's and VASP's mean charges of an element differed by 0.01 e in the median, and by about 0.3 e at most, in perchlorates, where our DFT code's match a calculation with all the electrons."}, "notes": ["Sites are numbered by element in the order of the structure's list, and are given only where an element's atoms differ by 0.05 e or more.", "A Bader charge is not an oxidation state: in a salt it's usually smaller, and in an alloy it also counts how the atoms share the space.", "Our own script averages the atoms' charges, and gives any maximum of the density on a bond between two like atoms of a non-metal or metalloid to those atoms.", "The remaining notes are on the crystal's structure and ground state.", "A crystal with this formula and space group has been made, but this one began from another, predicted structure, and needn't have the same arrangement of atoms.", "The gap in r²SCAN is typically 20 to 30% too narrow, by our tests."], "caution": "The crystal's structure or ground state is in some doubt; see the notes after the results.", "values": {"mean_charges_e": {"Ge": 2.28, "O": -1.29, "N": -1.63}, "charges_of_unlike_sites_e": {"Ge1": 2.36, "Ge2": 2.2}, "mean_basin_volumes_Å3": {"Ge": 8.5, "O": 15.7, "N": 16.4}}, "structure": {"cell": {"a": 3.063, "b": 17.633, "c": 4.84}, "sites": [["Ge", "4a", 0, 0.0574, 0], ["Ge", "4a", 0, 0.2912, 0.3066], ["O", "4a", 0, 0.0337, 0.3534], ["N", "4a", 0, 0.227, 0.6127], ["N", "4a", 0, 0.3901, 0.4238]], "relaxed_in": "r²SCAN", "starting_structure": "a calculated one from the Alexandria database"}, "ground_state": {"method": "r²SCAN", "program": "our DFT code", "energy_above_hull_meV_per_atom": 34, "magnetic_order": "none"}, "notes_on_the_results": {"notes": ["The remaining notes are on the crystal's structure and ground state.", "The crystal's relaxation moved far from the starting structure.", "Another structure of this formula, a measured one (COD 1001224) in space group Cmc2_1 too but with its atoms arranged differently, lies 30 meV per atom below the crystal."]}, "run_times": {"this_property": ["Our DFT code, r²SCAN single point with Bader charges (10 atoms, 336 k-points): 14 s on 4 vCPUs (AMD EPYC)."]}}